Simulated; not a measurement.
{"formula": "SrPt3Cu2", "space_group": "P6/mmm", "property": "Bader charges", "method": {"name": "r²SCAN, with Bader's analysis of the density", "program": "our DFT code", "known_error": "In our tests on over 100 crystals, our DFT code's and VASP's mean charges of an element differed by 0.01 e in the median, and by about 0.3 e at most, in perchlorates, where our DFT code's match a calculation with all the electrons."}, "notes": ["A Bader charge is not an oxidation state: in a salt it's usually smaller, and in an alloy it also counts how the atoms share the space.", "Our own script averages the atoms' charges, and gives any maximum of the density on a bond between two like atoms of a non-metal or metalloid to those atoms.", "Electrons between the atoms, as in an electride, count as an atom's unless the density has a maximum there.", "The values leave out spin–orbit coupling."], "structure": {"cell": {"a": 5.424, "c": 4.098}, "sites": [["Sr", "1a", 0, 0, 0], ["Pt", "3g", 0.5, 0, 0.5], ["Cu", "2c", "1/3", "2/3", 0]], "relaxed_in": "r²SCAN", "starting_structure": "a calculated one from the Open Quantum Materials Database"}, "values": {"mean_charges_e": {"Sr": 1.47, "Pt": -0.62, "Cu": 0.2}, "mean_basin_volumes_Å3": {"Sr": 17.2, "Pt": 20.9, "Cu": 12.3}}, "ground_state": {"method": "r²SCAN", "program": "our DFT code", "energy_above_hull_meV_per_atom": 0, "magnetic_order": "none"}, "run_times": {"this_property": ["Our DFT code, r²SCAN single point with Bader charges (6 atoms, 972 k-points): 20 s on 4 vCPUs (AMD EPYC)."]}}